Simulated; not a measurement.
{"formula": "C12H4Cl4S4", "space_group": "P2_1/c", "property": "relaxed structure and formation energy", "method": {"name": "r²SCAN+rVV10", "program": "dft", "known_error": "On molecular and organic crystals with hydrogen in our tests, none with a Hubbard U, it put 14 formation energies 0.1 eV per atom below their measured enthalpies, and made volumes 5% too small, on average. Its competing phases and elements may have used any of our builds. Put on one zero, their energies agreed within 0.13 meV per atom in nine of ten, but about one magnetic run in fifty ended in another state."}, "notes": ["A learned potential took the relaxation's first steps, and DFT finished it. No distortion of lower symmetry was looked for, except any that an order of spins or orbitals brings, so the crystal may be unstable against one.", "The hull is built from a list of measured and predicted phases of these elements, in the same method. Most of those were relaxed by a learned potential and then loosely by DFT, which in a few left the potential's cell as it was.", "The cohesive energy is relative to free atoms, and not to free molecules.", "An organic compound can lie far above the hull and still keep, since its bonds change only over high barriers.", "The groups are judged by their atoms' distances, and leave out bonds to metals.", "A label such as C1 counts that element's sites, in the structure's order.", "The formation energy is relative to graphite, H₂ molecules, orthorhombic S₈ and Cl₂ molecules.", "Our list of phases has no other structure of this formula, so none was compared.", "In a crystal of molecules, the gap in r²SCAN+rVV10 was typically 35 to 45% narrower than by G₀W₀ in our tests."], "structure": {"cell": {"a": 4.12, "b": 13.883, "c": 12.149, "beta": 94.09}, "sites": [["C", "4e", 0.0389, 0.1357, 0.0868], ["C", "4e", 0.1474, 0.0643, 0.1642], ["C", "4e", 0.1453, 0.2309, 0.1039], ["C", "4e", 0.3498, 0.2437, 0.6952], ["C", "4e", 0.3524, 0.0919, 0.2558], ["C", "4e", 0.4508, 0.187, 0.2715], ["H", "4e", 0.3912, 0.7065, 0.157], ["H", "4e", 0.431, 0.17, 0.706], ["S", "4e", 0.0197, 0.5573, 0.6527], ["S", "4e", 0.258, 0.6109, 0.5216], ["Cl", "4e", 0.024, 0.1773, 0.5142], ["Cl", "4e", 0.4976, 0.0102, 0.3549]], "relaxed_in": "r²SCAN+rVV10", "before_relaxation": {"source": "a measured one from the Crystallography Open Database", "space_group": "P2_1/c", "cell": {"a": 4.289, "b": 13.968, "c": 11.991, "beta": 93.53}, "sites": [["C", "4e", 0.0336, 0.1342, 0.0875], ["C", "4e", 0.14, 0.0635, 0.1638], ["C", "4e", 0.14, 0.2294, 0.1044], ["C", "4e", 0.351, 0.2456, 0.6919], ["C", "4e", 0.353, 0.0916, 0.2522], ["C", "4e", 0.45, 0.1857, 0.2673], ["H", "4e", 0.4157, 0.7022, 0.1697], ["H", "4e", 0.4248, 0.1817, 0.6994], ["S", "4e", 0.0191, 0.5573, 0.6522], ["S", "4e", 0.2559, 0.6098, 0.5206], ["Cl", "4e", 0.0165, 0.1795, 0.5127], ["Cl", "4e", 0.4927, 0.0093, 0.3526]]}}, "values": {"formation_energy_eV_per_atom": 0.037, "energy_above_hull_meV_per_atom": 248, "cohesive_energy_eV_per_atom": 4.94, "band_gap_eV": 2.31, "gap_is_direct": true, "least_direct_gap_eV": 2.31, "density_g_per_cm3": 2.0, "volume_Å3_per_atom": 14.44, "magnetic_order": "none", "covalent_groups_of_non_metals_per_formula_unit": {"C12H4Cl4S4": 1}, "dimensions_of_bonding": 0, "is_polar": false, "nearest_neighbours_Å": {"C–H": 1.08, "C–C": 1.38, "C–Cl": 1.73, "C–S": 1.77}, "neighbours": {"C1 and C2": "2 C at 1.40 to 1.42 Å (119° apart) and 1 S at 1.77 Å", "C3 and C5": "2 C at 1.39 to 1.40 Å (121 to 122° apart) and 1 Cl at 1.73 Å", "C4 and C6": "1 H at 1.08 Å and 2 C at 1.38 to 1.39 Å (C–C–C 120°)", "H1 and H2": "1 C at 1.08 Å", "S1 and S2": "1 C at 1.77 Å and 1 S at 2.07 Å (C–S–S 104 to 108°)", "Cl1 and Cl2": "1 C at 1.73 Å"}, "lowest_mixture_of_other_formulas": [{"formula": "C", "share_of_atoms": 0.5}, {"formula": "HCl", "space_group": "Cmc2_1", "share_of_atoms": 0.333, "formation_energy_eV_per_atom": -0.632, "structure_is_from": "the Materials Project"}, {"formula": "S", "share_of_atoms": 0.167}], "energy_above_that_mixture_meV_per_atom": 248}, "measured": ["Measured at 123 K: a = 4.289 Å, b = 13.968 Å, c = 11.991 Å and β = 93.53° (Sugimoto et al., Dalton transactions, 2005; COD 7000122). The relaxed volume is 3.3% smaller. In the measured cell, the relaxed fractional coordinates put every atom but H within 0.06 Å of its measured place, and every H within 0.19 Å. A measured place of H is often rough, above all where it was found with X-rays, which hardly see H and put it too near the atom that it is bonded to.", "Measured: volume 14.94 Å³/atom (123 K, diffraction)."], "notes_on_the_results": {"notes": ["The strongest bonds, judged by their lengths, form separate C₁₂H₄S₄Cl₄ groups, and the shortest contact between those is H–Cl at 2.63 Å. Between atoms other than H it is C–S at 3.28 Å.", "No moments survive from a start with parallel spins.", "The band gap is direct, at Γ."]}, "run_times": {"relaxation_and_ground_state": ["The learned potential PET-MAD, first guess at the structure, which DFT may not use (48 atoms): 20 s on 4 vCPUs (Intel Xeon).", "r²SCAN+rVV10 single point (48 atoms, 12 k-points, spin-polarised): 24 s on 16 vCPUs (Intel Xeon).", "r²SCAN+rVV10 relaxation, 3 runs (48 atoms): from 9 s (20 k-points, 2 steps) to 23 s (12 k-points, 11 steps) on 16 vCPUs (AMD EPYC), summing to 51 s.", "r²SCAN+rVV10 single point with band energies, 2 runs (48 atoms, 20 k-points): 8 s (bands at 7 k-points) and 22 s (bands at 80 k-points) on 16 vCPUs (AMD EPYC).", "Together these used 29 vCPU-minutes."]}}